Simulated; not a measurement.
{"formula": "In2GeS4", "space_group": "Pnma", "property": "spin–orbit splittings at the band edges", "method": {"name": "r²SCAN with spin–orbit coupling", "program": "dft", "known_error": "In our tests on 11 semiconductors with no atom heavier than tellurium, r²SCAN's split-off energies were typically 5% under the measured ones (in Carrier and Wei, arXiv:cond-mat/0403409), while its gaps are usually too narrow, and its spin splittings have had only one test against measurement (Sakano et al., arXiv:1205.3005)."}, "notes": ["The bands, and so the gap, were made self-consistent with spin–orbit coupling, with no atom moved.", "The crystal has an inversion, which with time reversal keeps every level twofold, so no band's spins are split."], "values": {"r²SCAN_gap_without_the_coupling_eV": 0.91, "r²SCAN_gap_with_the_coupling_eV": 0.91, "valence_top_at": "Γ", "conduction_bottom_at": "Γ", "valence_spin_splitting_meV": 0, "valence_spin_splitting_coefficient_α_eV_Å": 0, "conduction_spin_splitting_meV": 0, "conduction_spin_splitting_coefficient_α_eV_Å": 0}, "structure": {"cell": {"a": 12.707, "b": 3.891, "c": 12.839}, "sites": [["In", "4c", 0.0711, 0.25, 0.0955], ["In", "4c", 0.1247, 0.25, 0.6371], ["Ge", "4c", 0.3189, 0.25, 0.8662], ["S", "4c", 0.0889, 0.25, 0.4478], ["S", "4c", 0.265, 0.25, 0.1877], ["S", "4c", 0.3803, 0.25, 0.4741], ["S", "4c", 0.4673, 0.25, 0.7421]], "relaxed_in": "r²SCAN", "starting_structure": "a guess, made by putting other elements into another crystal's structure, and relaxing or resizing it with learned potentials"}, "ground_state": {"method": "r²SCAN", "program": "dft", "energy_above_hull_meV_per_atom": 43, "magnetic_order": "none"}, "notes_on_the_results": {"notes": ["Without the coupling, neither edge is a threefold level that lies clear of the other bands, so no split-off energy is given.", "The remaining notes are on the crystal's structure and ground state.", "At its size, the gap in r²SCAN is typically 20 to 40% too narrow, by our tests, and can be under half the real one."]}, "run_times": {"this_property": ["r²SCAN+SOC single point with band energies (28 atoms, 32 k-points, with a search for the band edges over many further k-points): 34 s on 16 vCPUs (AMD EPYC)."]}}